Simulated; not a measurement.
{"formula": "MgHfCo4", "space_group": "F-43m", "property": "relaxed structure and formation energy", "method": {"name": "r²SCAN", "program": "dft", "known_error": "On magnetic metals in our tests, it missed measured formation enthalpies by 0.08 eV per atom and volumes by 2% on average. Its competing phases and elements may have used any of our builds. Put on one zero, their energies agreed within 0.13 meV per atom in nine of ten, but about one magnetic run in fifty ended in another state."}, "notes": ["A learned potential took the relaxation's first steps, and DFT finished it. No distortion of lower symmetry was looked for, except any that an order of spins or orbitals brings, so the crystal may be unstable against one.", "The values with spin–orbit coupling rest on a further run, with no atom moved and the spins started along c. All the others leave it out.", "The hull is built from a list of measured and predicted phases of these elements, in the same method. Most of those were relaxed by a learned potential and then loosely by DFT, which in a few left the potential's cell as it was.", "In our tests the cohesive energies of 22 transition metals missed by 0.4 eV per atom on average, and a compound carries its elements' errors in proportion.", "The states at the Fermi level are averaged over about 0.1 eV.", "Our list of phases has no other structure of this formula, so none was compared.", "r²SCAN puts the magnetic metals Cr, Fe and Co too low in energy beside many of their compounds, so one that has been made can seem unstable, most of all where that element is among its competing phases. In our tests, the formation energies of CoSb, Co₂P, Zr₂Co, HfCo₂, FeGe, FeSi and Cr₃Si lay about 0.1 to 0.2 eV per atom above measured ones, but those of Pt's alloys with Cr or Fe (CrPt₃, FePt, FePt₃ and Fe₃Pt) lay about as far below.", "r²SCAN can give a metal moments that are too large, or that the real one lacks, and can choose the wrong order."], "structure": {"cell": {"a": 6.836}, "sites": [["Mg", "4a", 0, 0, 0], ["Hf", "4c", 0.25, 0.25, 0.25], ["Co", "16e", 0.6245, 0.6245, 0.6245]], "relaxed_in": "r²SCAN", "before_relaxation": {"source": "a calculated one from the Open Quantum Materials Database", "space_group": "F-43m", "cell": {"a": 6.797}, "sites": [["Mg", "4a", 0, 0, 0], ["Hf", "4c", 0.25, 0.25, 0.25], ["Co", "16e", 0.6253, 0.6253, 0.6253]]}}, "values": {"formation_energy_eV_per_atom": -0.16, "energy_above_hull_meV_per_atom": 10, "cohesive_energy_eV_per_atom": 4.66, "band_gap_eV": 0.0, "states_at_fermi_level_per_eV_per_atom": 1.2, "unenhanced_sommerfeld_coefficient_mJ_per_K2_per_mol_of_atoms": 2.83, "density_g_per_cm3": 9.12, "volume_Å3_per_atom": 13.31, "magnetic_order": "ferromagnetic", "kind_of_order_is_decided_in_this_method": true, "net_moment_μB_per_formula_unit": 5.39, "formation_energy_with_spin_orbit_eV_per_atom": -0.162, "band_gap_with_spin_orbit_eV": 0.0, "states_at_fermi_level_with_spin_orbit_per_eV_per_atom": 1.14, "dimensions_of_bonding": 3, "is_polar": false, "nearest_neighbours_Å": {"Co–Co": 2.41, "Hf–Co": 2.83, "Mg–Co": 2.84}, "neighbours": {"Mg": "12 Co at 2.84 Å and 4 Hf at 2.96 Å", "Hf": "12 Co at 2.83 Å and 4 Mg at 2.96 Å", "Co": "6 Co (3 at 2.41 and 3 at 2.43 Å), 3 Hf at 2.83 Å and 3 Mg at 2.84 Å [icosahedron]"}, "lowest_mixture_of_other_formulas": [{"formula": "Hf6Co23", "space_group": "Fm-3m", "share_of_atoms": 0.806, "formation_energy_eV_per_atom": -0.211, "structure_is_from": "the Materials Project"}, {"formula": "Mg", "share_of_atoms": 0.167}, {"formula": "Co", "share_of_atoms": 0.028}], "energy_above_that_mixture_meV_per_atom": 10}, "notes_on_the_results": {"notes": ["The formation energy is relative to hcp Mg, hcp Hf and ferromagnetic fcc Co (lower in r²SCAN than its usual form).", "The relaxed crystal is itself among the listed phases, one from OQMD."]}, "run_times": {"relaxation_and_ground_state": ["The learned potential PET-OMat, first guess at the structure, which DFT may not use (6 atoms): 12 s on 4 vCPUs (AMD EPYC).", "r²SCAN single point, 2 runs (6 atoms, spin-polarised): 14 s (5×5×5 k-mesh) and 17 s (8×8×8 k-mesh, light settings) on 4 vCPUs (AMD EPYC).", "r²SCAN relaxation, 2 runs (spin-polarised): 12 s (6 atoms, 8×8×8 k-mesh, 6 steps) and 29 s (12 atoms, 256 k-points, 5 steps) on 4 vCPUs.", "r²SCAN single point, 5 runs (light settings): from 6 s (6 atoms, 8×8×8 k-mesh) to 40 s (12 atoms, 256 k-points, spin-polarised) on 4 vCPUs (AMD EPYC), summing to 1.9 min.", "r²SCAN single point, 5 runs (spin-polarised): from 11 s (6 atoms, 8×8×8 k-mesh, light settings) to 47 s (12 atoms, 500 k-points) on 4 vCPUs, summing to 2.1 min.", "r²SCAN relaxation (6 atoms, 8×8×8 k-mesh, spin-polarised, 7 steps): 19 s on 16 vCPUs (AMD EPYC).", "r²SCAN single point with band energies (6 atoms, 10×10×10 k-mesh, bands at 108 k-points, spin-polarised): 25 s on 4 vCPUs (Intel Xeon 6975P-C).", "r²SCAN single point with density of states (6 atoms, 6×6×6 k-mesh, 12×12×12 k-mesh for the density of states, spin-polarised): 20 s on 4 vCPUs (Intel Xeon Platinum 8488C).", "r²SCAN+SOC single point with density of states (6 atoms, 6×6×6 k-mesh, 12×12×12 k-mesh for the density of states): 63 s on 16 vCPUs (AMD EPYC).", "Together these used 46 vCPU-minutes."]}}